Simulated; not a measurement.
{"formula": "Sc2Hf4Sn3N3", "space_group": "C2/c", "property": "Mössbauer parameters", "of": {"nucleus": "119Sn"}, "method": {"name": "r²SCAN", "program": "dft", "known_error": "In our tests its isomer shifts missed 27 measured ones by 0.12 mm/s on average, and its splittings were typically a quarter off, and too large for tin(II)."}, "notes": ["The parameters are for atoms at rest. Velocities are for the γ ray of 23.87 keV. The splitting has the sign of eQVzz, for the excited level's tabulated quadrupole moment Q of −132 mb (Stone, IAEA, INDC(NDS)-0833, 2021). A site's number counts its element's sites in the structure's order.", "The isomer shift is against CaSnO₃ or SnO₂, from the density at the nucleus by a straight line that is fitted to the measured shifts of 27 sites. How well it ranks similar crystals hasn't been tested.", "Spin–orbit coupling is left out, which can move the gradients at and beside Hf and Sn. In our tests it moved some heavy elements' by next to nothing, and Bi's in Bi₂Se₃ by over half."], "structure": {"cell": {"a": 9.822, "b": 5.675, "c": 14.737, "beta": 102.84}, "sites": [["Sc", "8f", 0.0529, 0.0815, 0.9141], ["Hf", "8f", 0.1113, 0.413, 0.0841], ["Hf", "8f", 0.2239, 0.4181, 0.4158], ["Sn", "4e", 0, 0.5815, 0.25], ["Sn", "8f", 0.1678, 0.0842, 0.2507], ["N", "4c", 0.25, 0.25, 0], ["N", "8f", 0.0843, 0.2528, 0.5]], "relaxed_in": "r²SCAN", "starting_structure": "a calculated one from the Open Quantum Materials Database"}, "values": {"sites": {"Sn1": {"isomer_shift_mm_per_s": 2.0, "quadrupole_splitting_mm_per_s": 2.21, "Vzz_1e21_V_per_m2": -26.6, "asymmetry": 0.08, "Vzz_axis": "at 39° to its shortest bond (to Sc)"}, "Sn2": {"isomer_shift_mm_per_s": 1.99, "quadrupole_splitting_mm_per_s": 2.19, "Vzz_1e21_V_per_m2": -26.4, "asymmetry": 0.09, "Vzz_axis": "at 38° to its shortest bond (to Sc)"}}, "mean_isomer_shift_mm_per_s": 2.0}, "ground_state": {"method": "r²SCAN", "program": "dft", "energy_above_hull_meV_per_atom": 64, "magnetic_order": "none"}, "notes_on_the_results": {"notes": ["By Löwdin's projections, Sn1's valence shell holds 1.40 s and 2.88 p electrons, of which the p orbital along the axis of Vzz holds 1.21 electrons, and the two across it 0.83 each on average; Sn2's valence shell holds 1.39 s and 2.88 p electrons, of which the p orbital along the axis of Vzz holds 1.21 electrons, and the two across it 0.84 each on average. These counts move charge from anions to cations, so they compare only between sites with like neighbours, and to about 0.03 electron. In our tests such counts followed large changes of a gradient, but not always those of about 10%. In a few test crystals an s electron was worth about +3.6 mm/s of shift, and a p electron −0.4."]}, "run_times": {"this_property": ["r²SCAN single point with electric field gradients, 2 runs (24 atoms): 34 s (243 k-points) and 74 s (484 k-points) on 16 vCPUs (Intel Xeon).", "r²SCAN single point (24 atoms, 243 k-points): 60 s on 16 vCPUs (Intel Xeon).", "Together these used 45 vCPU-minutes."]}}